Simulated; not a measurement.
{"material": "amorphous La₅₂Nb₄₈ oxide", "nominal_atomic_percent": {"La": 17.45, "Nb": 16.11, "O": 66.44}, "how_its_cells_were_made": "The learned potential PET-MAD-S 1.6 cooled 6 melts of about 101 atoms (starting temperature 3600 to 4400 K) at 80 to 96 K/ps, with its pressure corrected to DFT's, to 45% of their starting temperature, and then to 300 K in a few ps. VASP, in r²SCAN+rVV10 without spin, then relaxed each glass's atoms and volume at 0 K. Springs kept the hot anions from pairing. So fast a quench leaves more disorder than a real glass has, and the composition may really crystallise or unmix.", "cells": 6, "density": {"method": "The volume that VASP's r²SCAN+rVV10 gave after the learned potential's quench.", "known_error": "It was 4% from the measured density (root mean square) in 45 oxide glasses and dense films.", "g_per_cm3": 5.53}, "thermal_conductivity": {"method": "Calculated by the harmonic theory of Allen and Feldman, in r²SCAN+rVV10 without spin, by our plane-wave PAW DFT code. That relaxed each cell's atoms again at its volume, to 0.003 eV/Å, and found its force constants by perturbation theory, at 500 eV and Γ. They were interpolated to 4×4×4 wavevectors, with the long-ranged forces of the Born charges. A mode's diffusivity sums its couplings to the others by the heat flux, and we gave that sum's delta function a Gaussian's standard deviation of 0.95 to 0.97 meV, which is four spacings of the lower half of the modes. The modes have Bose–Einstein statistics, and the structure is frozen at every temperature. Anharmonicity, the long free paths of sound waves, any electrons' heat and a film's interfaces are left out.", "known_error": "It usually reads low, and it failed its check on films. For about 55 bulk oxide glasses at room temperature, it gave a median 0.8 of the measured value, and 0.65 to 1.1 for eight in ten. About a quarter of those were measured as diffusivities, which we multiplied by our own heat capacities. For 19 oxide and nitride films the median was 0.8 too, but that range was 0.5 to 1.6, and it predicted the changes between one laboratory's films no better than assuming none. In–Zn and In–Ga–Zn oxides read 0.45 to 0.75, and no oxide of Hf or Zr could be checked. Other temperatures are nearly unchecked, and the cold values can be much lower still, as Si₃N₄'s was at 100 K.", "numerical_tests": "In tests on three to fourteen oxide cells each, other k-points, a higher cutoff or HSE06 moved the value at 300 K by under 2%. Twice the atoms moved Al₂O₃'s by 2%, and SiO₂'s by −1 ± 8%. VASP's force constants, with our own sum, agreed within 3% in two cells.", "cautions": ["Some of these results are doubtful; see the notes after them."], "at_300_k_w_per_m_k": 0.696, "its_standard_error_over_the_cells": 0.01, "by_cell_at_300_k_w_per_m_k": {"1": 0.699, "2": 0.636, "3": 0.681, "4": 0.719, "5": 0.736, "6": 0.707}, "thermal_diffusivity_at_300_k_mm2_per_s": 0.321, "by_temperature_w_per_m_k": {"100 K": 0.378, "150 K": 0.501, "200 K": 0.589, "250 K": 0.652, "300 K": 0.696, "400 K": 0.752, "500 K": 0.784, "600 K": 0.802}, "notes_on_the_results": {"cautions": ["In cells 4 and 5, some interpolated modes away from Γ are imaginary, and are left out."]}}, "minimum_thermal_conductivity": {"method": "Cahill and Pohl's formula, for comparison, with the speeds of sound from Voigt's averages of VASP's r²SCAN+rVV10 elastic constants. For those a learned potential proposed how the ions follow a strain.", "known_error": "For about 75 oxides and nitrides, the value at 300 K was a median 1.0 times the measured one, and 0.7 to 1.6 for eight in ten. Such cells' Young's moduli average about a fifth under the measured ones, so the speeds are probably a tenth low.", "longitudinal_and_transverse_speeds_km_per_s": [4.61, 2.3], "at_300_k_w_per_m_k": 0.77, "at_high_temperature_w_per_m_k": 0.84}, "thermodynamics": {"method": "Our harmonic sums over the same r²SCAN+rVV10 modes of our DFT code, at constant volume.", "known_error": "They weren't checked against measurements. They leave out anharmonicity, expansion, the glass transition and the configurational entropy.", "heat_capacity_j_per_g_k": {"100 K": 0.183, "150 K": 0.262, "200 K": 0.32, "250 K": 0.362, "300 K": 0.392, "400 K": 0.431, "500 K": 0.452, "600 K": 0.466}, "vibrational_entropy_at_300_k_j_per_k_and_mole_of_atoms": 22.5, "zero_point_energy_mev_per_atom": 62.5}, "vibrations": {"method": "Our sums over the same harmonic r²SCAN+rVV10 modes and Allen–Feldman diffusivities of our DFT code, with the cells pooled. A participation ratio is 1 where all atoms share a mode's energy equally.", "known_error": "They weren't checked against measurements. In four cells of various glasses, VASP's wavenumbers agreed within about 5 cm⁻¹ (root mean square). So small a cell describes the lowest band poorly, and overstates a localised mode's participation ratio.", "columns": ["per cent of the modes", "their mean diffusivity in mm²/s", "per cent of the conductivity at 300 K", "their mean participation ratio at Γ", "per cent of the infrared intensity at Γ, by the Born charges of every cell"], "by_wavenumber_per_cm": {"0 to 50": [2.8, 0.731, 8.1, 0.18, 0.3], "50 to 100": [9.8, 0.455, 17.5, 0.24, 1.4], "100 to 150": [11.1, 0.367, 15.7, 0.33, 4.1], "150 to 200": [10.1, 0.298, 11.3, 0.41, 6.3], "200 to 250": [9.1, 0.252, 8.2, 0.42, 6.7], "250 to 300": [8.1, 0.238, 6.6, 0.38, 7.6], "300 to 350": [8.2, 0.272, 7.2, 0.37, 12.1], "350 to 400": [7.6, 0.288, 6.7, 0.35, 9.1], "400 to 450": [5.8, 0.271, 4.5, 0.3, 6.8], "450 to 500": [4.6, 0.247, 3.0, 0.24, 6.2], "500 to 550": [4.0, 0.252, 2.4, 0.2, 7.0], "550 to 600": [3.7, 0.284, 2.3, 0.2, 8.7], "600 to 650": [3.7, 0.303, 2.2, 0.23, 9.3], "650 to 700": [3.1, 0.322, 1.8, 0.24, 6.9], "700 to 750": [2.4, 0.37, 1.4, 0.2, 3.5], "750 to 800": [2.6, 0.188, 0.7, 0.14, 2.0], "800 to 850": [2.6, 0.106, 0.3, 0.12, 1.5], "850 to 900": [0.8, 0.052, 0.0, 0.05, 0.6], "900 to 950": [0.1, 0.011, 0.0, 0.03, 0.1]}}, "dielectric_response": {"method": "Perturbation theory in r²SCAN+rVV10 by our DFT code, on a shifted 2×2×2 mesh, with the ions' part from the harmonic modes at Γ. One soft mode can dominate that part in a cell, so these are medians over every cell.", "known_error": "These weren't themselves checked against measurements. In 356 oxide cells both constants were a median 2% above those of a method in VASP, whose static constant erred by about 25% against measured oxides. That one was 1.6 to 1.8 times too high for five of nine films with much La or Zr, and only 0.4 to 0.6 of the four highest measured constants, those of Nb₂O₅, SrTa₂O₆, LaLuO₃ and a bismuth borate.", "electronic_dielectric_constant": 4.35, "static_dielectric_constant": 23.2, "mean_born_charges_e": {"La": 4.35, "Nb": 5.49, "O": -2.47}}, "run_times": ["r²SCAN+rVV10 relaxation, perturbation theory with a field and Allen–Feldman sums in our DFT code, 6 runs (101 to 102 atoms): 604 to 747 s each on 16 vCPUs (AMD EPYC)."]}